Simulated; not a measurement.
{"formula": "Nb2FeB2", "space_group": "Immm", "property": "Bader charges", "method": {"name": "r²SCAN, with Bader's analysis of the density", "program": "our DFT code", "known_error": "In our tests on over 100 crystals, our DFT code's and VASP's mean charges of an element differed by 0.01 e in the median, and by about 0.3 e at most, in perchlorates, where our DFT code's match a calculation with all the electrons."}, "notes": ["A Bader charge is not an oxidation state: in a salt it's usually smaller, and in an alloy it also counts how the atoms share the space.", "Our own script averages the atoms' charges, and gives any maximum of the density on a bond between two like atoms of a non-metal or metalloid to those atoms.", "Electrons between the atoms, as in an electride, count as an atom's unless the density has a maximum there.", "The remaining notes are on the crystal's structure and ground state.", "r²SCAN puts the magnetic metals Cr, Fe and Co too low in energy beside many of their compounds, so one that has been made can seem unstable, most of all where that element is among its competing phases.", "r²SCAN can give a metal moments that are too large, or that the real one lacks, and can choose the wrong order."], "caution": "The crystal's structure or ground state is in some doubt; see the notes after the results.", "structure": {"cell": {"a": 3.255, "b": 4.777, "c": 7.29}, "sites": [["Nb", "4i", 0, 0, 0.2899], ["Fe", "2b", 0, 0.5, 0.5], ["B", "4g", 0, 0.3097, 0]], "relaxed_in": "r²SCAN", "starting_structure": "a calculated one from the Alexandria database"}, "values": {"mean_charges_e": {"Nb": 1.17, "Fe": -0.14, "B": -1.1}, "mean_basin_volumes_Å3": {"Nb": 12.7, "Fe": 11.5, "B": 9.9}}, "ground_state": {"method": "r²SCAN", "program": "our DFT code", "energy_above_hull_meV_per_atom": 73, "magnetic_order": "ferromagnetic"}, "notes_on_the_results": {"notes": ["The remaining notes are on the crystal's structure and ground state.", "Another structure of this formula, one from the Materials Project in space group P4/mbm, lies 54 meV per atom below the crystal."]}, "run_times": {"this_property": ["Our DFT code, r²SCAN single point with Bader charges (5 atoms, 1,536 k-points, spin-polarised): 73 s on 4 vCPUs (Intel Xeon)."]}}